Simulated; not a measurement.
{"formula": "SrCu6P2", "space_group": "P4/mmm", "property": "Raman spectrum", "method": {"name": "harmonic modes at Γ, from force constants by perturbation theory in r²SCAN", "program": "The DFT code, with our own scripts for the modes and their symmetries", "known_error": "In our tests on 8 metals, half of 23 measured Raman lines were met within 2.1%, but three were 13 to 15% off."}, "notes": ["Only a few kinds of bond are examined in naming a mode's motion, so it may also stretch others.", "The lines' areas aren't calculated.", "The k-points can move a metal's low modes far: in our tests a denser mesh raised one by half in one metal, and made a large imaginary one real in another."], "caution": "Some of these results are doubtful; see the notes after them.", "structure": {"cell": {"a": 4.009, "c": 8.459}, "sites": [["Sr", "1a", 0, 0, 0], ["Cu", "1b", 0, 0, 0.5], ["Cu", "1d", 0.5, 0.5, 0.5], ["Cu", "4i", 0, 0.5, 0.3225], ["P", "2h", 0.5, 0.5, 0.1939]], "relaxed_in": "r²SCAN", "starting_structure": "a calculated one, made by putting other elements into a structure from the Materials Project or the Crystallography Open Database and relaxing it with the learned potential PET-OMat"}, "values": {"lines_allowed_by_symmetry": 6, "strongest_line_cm-1": null, "strongest_line_percent_of_area": null, "strongest_line_efficiency_1e-9_per_cm_per_sr": null, "total_efficiency_1e-9_per_cm_per_sr": null, "lines": [{"frequency_cm-1": 113, "symmetry": "Eg", "kinetic_energy_and_motion": "Cu 71%, P 29%"}, {"frequency_cm-1": 124, "symmetry": "Eg", "kinetic_energy_and_motion": "Cu 96%"}, {"frequency_cm-1": 139, "symmetry": "A1g", "kinetic_energy_and_motion": "Cu 89%"}, {"frequency_cm-1": 145, "symmetry": "B1g", "kinetic_energy_and_motion": "Cu 100%"}, {"frequency_cm-1": 267, "symmetry": "A1g", "kinetic_energy_and_motion": "P 89%; stretches Cu–P"}, {"frequency_cm-1": 328, "symmetry": "Eg", "kinetic_energy_and_motion": "P 66%, Cu 34%; stretches Cu–P"}], "optical_modes_by_where_symmetry_allows_them": {"Raman": "2A1g + B1g + 3Eg", "infrared": "4A2u + 5Eu", "neither Raman nor infrared": "B2u"}}, "ground_state": {"method": "r²SCAN", "program": "dft", "energy_above_hull_meV_per_atom": 8, "magnetic_order": "none"}, "notes_on_the_results": {"notes": ["In frozen waves, with the same functional and other k-points, the mode nearest to the one at 267 cm⁻¹ lies at 254, so that frequency is doubtful.", "In r²SCAN the crystal has no gap, so any laser would be in resonance.", "A separate calculation of its harmonic spectrum, by frozen waves, found no imaginary mode at its own wavevectors."]}, "run_times": {"this_property": ["r²SCAN DFPT Γ-point phonons with their ground state (9 atoms, 648 k-points): 7.6 min on 16 vCPUs (AMD EPYC)."]}}